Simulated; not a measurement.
{"formula": "Bi4(P2Se6)3", "space_group": "P2_1/c", "property": "relaxed structure and formation energy", "method": {"name": "r²SCAN+rVV10", "program": "dft", "known_error": "On layered crystals in our tests, it missed measured formation enthalpies by 0.08 eV per atom and volumes by 1.9% on average. Its competing phases and elements may have used any of our builds. Put on one zero, their energies agreed within 0.13 meV per atom in nine of ten, but about one magnetic run in fifty ended in another state."}, "notes": ["A learned potential took the relaxation's first steps, and DFT finished it. No distortion of lower symmetry was looked for, except any that an order of spins or orbitals brings, so the crystal may be unstable against one.", "The values with spin–orbit coupling rest on a further run, with no atom moved. All the others leave it out. In our tests on four compounds of Pb, formation energies lay 0.12 eV per atom below measured enthalpies on average without the coupling, and 0.03 below with it.", "The hull is built from a list of measured and predicted phases of these elements, in the same method. Most of those were relaxed by a learned potential and then loosely by DFT, which in a few left the potential's cell as it was.", "Without spin–orbit coupling, which lowers free atoms of Tl, Pb, Bi and Po, the cohesive energy is too high.", "A label such as Bi1 counts that element's sites, in the structure's order.", "Without spin–orbit coupling, the gap in r²SCAN+rVV10 of a compound of Pb, Bi or Po can be far wider than the real one, as it is in PbTe and Bi₂Te₃.", "With spin–orbit coupling a gap in r²SCAN+rVV10 is usually too narrow, so it needn't be nearer the real one than the gap without."], "caution": "Some of these results are doubtful; see the notes after them.", "structure": {"cell": {"a": 9.601, "b": 7.463, "c": 22.839, "beta": 113.1}, "sites": [["Bi", "4e", 0.0705, 0.0813, 0.3366], ["Bi", "4e", 0.3872, 0.1848, 0.6474], ["P", "4e", 0.0755, 0.062, 0.1446], ["P", "4e", 0.2456, 0.6583, 0.6863], ["P", "4e", 0.4251, 0.5587, 0.9532], ["Se", "4e", 0.1218, 0.1527, 0.0624], ["Se", "4e", 0.1491, 0.0545, 0.88], ["Se", "4e", 0.1522, 0.2363, 0.7206], ["Se", "4e", 0.1588, 0.6399, 0.1092], ["Se", "4e", 0.2015, 0.5889, 0.9571], ["Se", "4e", 0.2211, 0.7398, 0.2713], ["Se", "4e", 0.4288, 0.1333, 0.3816], ["Se", "4e", 0.4695, 0.5448, 0.7034], ["Se", "4e", 0.4712, 0.1828, 0.0516]], "relaxed_in": "r²SCAN+rVV10", "before_relaxation": {"source": "a calculated one from the Materials Project", "space_group": "P2_1/c", "cell": {"a": 9.647, "b": 7.558, "c": 23.361, "beta": 113.19}, "sites": [["Bi", "4e", 0.0687, 0.0844, 0.3383], ["Bi", "4e", 0.3898, 0.1927, 0.6476], ["P", "4e", 0.0778, 0.0616, 0.1465], ["P", "4e", 0.2465, 0.6575, 0.6867], ["P", "4e", 0.4262, 0.5558, 0.9532], ["Se", "4e", 0.1228, 0.1516, 0.0659], ["Se", "4e", 0.1456, 0.0549, 0.8783], ["Se", "4e", 0.1502, 0.2378, 0.7198], ["Se", "4e", 0.1615, 0.6418, 0.1116], ["Se", "4e", 0.2021, 0.5867, 0.9555], ["Se", "4e", 0.2228, 0.7426, 0.2697], ["Se", "4e", 0.4284, 0.1314, 0.3829], ["Se", "4e", 0.4692, 0.5443, 0.7034], ["Se", "4e", 0.4702, 0.1887, 0.0518]]}}, "values": {"formation_energy_eV_per_atom": -0.247, "energy_above_hull_meV_per_atom": 0, "cohesive_energy_eV_per_atom": 3.11, "band_gap_eV": 1.54, "gap_is_direct": true, "least_direct_gap_eV": 1.54, "density_g_per_cm3": 5.39, "volume_Å3_per_atom": 26.88, "magnetic_order": "none", "formation_energy_with_spin_orbit_eV_per_atom": -0.208, "band_gap_with_spin_orbit_eV": 1.17, "least_direct_gap_with_spin_orbit_eV": 1.17, "dimensions_of_bonding": 2, "is_polar": false, "nearest_neighbours_Å": {"P–Se": 2.18, "Bi–Se": 2.79}, "neighbours": {"Bi1 and Bi2": "8 Se at 2.79 to 3.54 Å", "P1, P2 and P3": "3 Se at 2.18 to 2.22 Å and 1 P at 2.24 to 2.25 Å", "Se1, Se2, Se5 and Se9": "1 P at 2.18 to 2.20 Å and 1 Bi at 2.79 to 2.89 Å (P–Se–Bi 89 to 101°)", "Se3": "1 P at 2.19 Å and 3 Bi (1 at 3.11, 1 at 3.31 and 1 at 3.33 Å)", "Se4 and Se7": "1 P at 2.18 to 2.22 Å and 2 Bi at 2.95 to 3.20 Å", "Se6": "1 P at 2.18 Å and 3 Bi (1 at 3.15, 1 at 3.53 and 1 at 3.54 Å)", "Se8": "1 P at 2.20 Å and 2 Bi at 2.95 and 3.30 Å"}, "shortest_distances_of_other_pairs_Å": {"Bi–P": 3.47}, "lowest_mixture_of_other_formulas": [{"formula": "P2Se3", "space_group": "P2_1/c", "share_of_atoms": 0.402, "formation_energy_eV_per_atom": -0.069, "structure_is_by_analogy": true}, {"formula": "Bi2Se3", "space_group": "R-3m", "share_of_atoms": 0.357, "formation_energy_eV_per_atom": -0.439, "structure_is_from": "the Materials Project"}, {"formula": "P2Se7", "space_group": "P-1", "share_of_atoms": 0.241, "formation_energy_eV_per_atom": -0.041, "structure_is_by_analogy": true}], "energy_above_that_mixture_meV_per_atom": -53}, "measured": ["Measured on Bi2P3Se9 (P-1): volume 26.32 Å³/atom (293 K, diffraction)."], "notes_on_the_results": {"notes": ["Through its 8 Se, Bi1 shares edges with 4 Bi and 2 P, and corners with 2 Bi and 4 P. Through its 8 Se, Bi2 shares edges with 2 Bi and 3 P, and corners with 4 Bi and 2 P. Through its 3 Se, P1 shares an edge with 1 Bi, and corners with 3 Bi. Through its 3 Se, P2 shares edges with 2 Bi, and corners with 3 Bi. Through its 3 Se, P3 shares edges with 2 Bi.", "The strongest bonds, judged by their lengths, form layers, and the shortest contact between those is Bi–Se at 3.30 Å.", "The formation energy is relative to rhombohedral Bi, black P (measured enthalpies usually start from red P or else from white P, which lies higher) and trigonal Se.", "Another structure of this formula, a measured one (COD 4322304) in space group P-1, lies 1 meV per atom above the crystal, which counts as a tie, and has nearly the same volume.", "The relaxed crystal is itself among the listed phases, one from the Materials Project, and the Materials Project or the COD lists a sample in its space group.", "No moments survive from a start with parallel spins.", "The band gap is direct, at Γ.", "Its band edges weren't searched for again with spin–orbit coupling, so its gap with that may be too wide."]}, "run_times": {"relaxation_and_ground_state": ["The learned potential PET-MAD, first guess at the structure, which DFT may not use (56 atoms): 16 s on 4 vCPUs (AMD EPYC).", "r²SCAN+rVV10 single point (56 atoms, 9 k-points, spin-polarised): 4 s on one H100 GPU.", "r²SCAN+rVV10 single point (56 atoms, 6 k-points): 29 s on 4 vCPUs (AMD EPYC 9R45).", "r²SCAN+rVV10 relaxation, 2 runs (56 atoms): 49 s (32 k-points, 2 steps) and 59 s (9 k-points, 10 steps) on 16 vCPUs (AMD EPYC).", "r²SCAN+rVV10 single point with band energies (56 atoms, 9 k-points, bands at 39 k-points): 5 s on one H100 GPU.", "r²SCAN+rVV10 single point with band energies (56 atoms, 9 k-points, bands at 38 k-points): 67 s on 16 vCPUs (AMD EPYC).", "r²SCAN+rVV10 single point with band energies (56 atoms, 9 k-points, bands at 10 k-points): 2.3 min on 4 vCPUs (Intel Xeon Platinum 8488C).", "r²SCAN+rVV10+SOC single point with band energies (56 atoms, 6 k-points, bands at 12 k-points): 95 s on 16 vCPUs (AMD EPYC).", "Together these used 84 vCPU-minutes and 9 s of an H100."]}}